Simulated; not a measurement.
{"series": "A free film of ZrO2 with faces that come from the fluorite cube's {100}, 6 layers of cations thick, at its crystal's own lattice, with 1 × (HCl taken up) on each face of the cell", "what_changes": "the phase and its face", "about": "These values are gathered from the members' own records, and the series may have further members that aren't given here. A pair of members is compared in the methods that have both. The methods disagree on it if two put it in opposite orders, each by more than any stated margin, and it's otherwise too close to tell if one is within that margin. Signs are counted likewise. A percentage is null where the mean size is within the margin. Agreement between methods doesn't show that they're right.", "quantities": [{"quantity": "the mean surface energy of its two faces, against free HCl at 0 K, in J/m²", "methods_and_checks": ["Single points, in VASP unless another code is named, on r²SCAN+rVV10 structures that the learned potential PET-MAD searched, at 0 K with static nuclei. One-shot HSE06 is HSE06's energy and levels on r²SCAN+rVV10's orbitals, without self-consistency. It hasn't been checked against measurements. A search with twice the effort, from another seed, found a lower form, by over 0.02 J/m², in 3 of 34 films with an ending or moved ions that keep their phase. The largest gain was 0.09 J/m², or 8% of their mean surface energy. The records give the forms so found, but a film with no such start may have missed as much."], "members": [{"member": "antipolar orthorhombic (Pbca), (100)", "note": "The bare film that its change counts from is only metastable, 0.33 J/m² over one that has left the phase, in r²SCAN+rVV10.", "r²SCAN+rVV10": 0.812, "r²SCAN": 0.693, "PBEsol": 0.594, "LDA": 0.575, "one-shot HSE06": 0.652, "HSE06": 0.646}, {"member": "monoclinic (P2₁/c), (001)", "r²SCAN+rVV10": 0.546, "r²SCAN": 0.435, "PBEsol": 0.427, "LDA": 0.447, "one-shot HSE06": 0.398, "HSE06": 0.398}, {"member": "monoclinic (P2₁/c), (010)", "note": "It lies on another cut of the crystal than the one that breaks the fewest bonds, on which it ended higher or left its phase. Its cut leaves part of a rumpled layer on each face, so each of its layers here joins parts of two. Like films may lie on either cut, and a difference between them can be mainly due to that. The bare film that its change counts from lies on another cut of the crystal, so that change includes rearranging the film from one cut to the other.", "r²SCAN+rVV10": 0.566, "r²SCAN": 0.409, "PBEsol": 0.364, "LDA": 0.44, "one-shot HSE06": 0.309, "HSE06": 0.307}, {"member": "monoclinic (P2₁/c), (100)", "r²SCAN+rVV10": 0.752, "r²SCAN": 0.637, "PBEsol": 0.563, "LDA": 0.572, "one-shot HSE06": 0.602, "HSE06": 0.599}, {"member": "polar orthorhombic (Pca2₁), (001)", "note": "It has left its phase, as it was cut, and its middle fits the monoclinic (P2₁/c) crystal."}, {"member": "polar orthorhombic (Pca2₁), (010)", "note": "The bare film that its change counts from is only metastable, 0.37 J/m² over one that has left the phase, in r²SCAN+rVV10.", "r²SCAN+rVV10": 0.781, "r²SCAN": 0.671, "PBEsol": 0.572, "LDA": 0.55, "one-shot HSE06": 0.638, "HSE06": 0.634}, {"member": "polar orthorhombic (Pca2₁), (100)", "note": "The bare film that its change counts from is only metastable, 0.03 J/m² over one that has left the phase, in r²SCAN+rVV10.", "r²SCAN+rVV10": 0.691, "r²SCAN": 0.573, "PBEsol": 0.473, "LDA": 0.443, "one-shot HSE06": 0.532, "HSE06": 0.529}, {"member": "tetragonal (P4₂/nmc), (001)", "note": "It has left its phase, as it was cut, and its middle fits the monoclinic (P2₁/c) crystal. The bare film that its change counts from is only metastable, 0.03 J/m² over one that has left the phase, in r²SCAN+rVV10."}, {"member": "tetragonal (P4₂/nmc), (110)", "note": "A film that we count as having left this phase is 0.37 J/m² lower in r²SCAN+rVV10. Any faces with which it leaves its phase are passed over, so its faces needn't be those that it has at other thicknesses. It was cut through a plane of cations, which left at least one face grooved or stepped, with its outer plane only partly filled. Its layers here are equal groups of cations in order of their heights as cut, and one may span two planes. It lies on another cut of the crystal than the one that breaks the fewest bonds, on which it ended higher or left its phase. Like films may lie on either cut, and a difference between them can be mainly due to that. The bare film that its change counts from lies on another cut of the crystal, so that change includes rearranging the film from one cut to the other. The bare film that its change counts from is only metastable, 0.54 J/m² over one that has left the phase, in r²SCAN+rVV10.", "r²SCAN+rVV10": 0.818, "r²SCAN": 0.645, "PBEsol": 0.585, "LDA": 0.674, "one-shot HSE06": 0.544, "HSE06": 0.541}], "agreement": {"margin": 0.02, "all methods": {"on_each_member's_sign": {"agree": 7, "disagree": 0}, "on_each_pair's_order": {"agree": 11, "disagree": 4, "too_close_to_tell": 6}}, "r²SCAN against r²SCAN+rVV10": {"on_each_member's_sign": {"agree": 7, "disagree": 0}, "on_each_pair's_order": {"agree": 17, "disagree": 1, "too_close_to_tell": 3}, "mean_difference": -0.129, "mean_absolute_difference_as_percent_of_the_mean_size": 18.2, "mean_absolute_difference_in_changes_between_members_as_percent_of_their_mean_size": 20.4}, "PBEsol against r²SCAN+rVV10": {"on_each_member's_sign": {"agree": 7, "disagree": 0}, "on_each_pair's_order": {"agree": 17, "disagree": 0, "too_close_to_tell": 4}, "mean_difference": -0.198, "mean_absolute_difference_as_percent_of_the_mean_size": 28.0, "mean_absolute_difference_in_changes_between_members_as_percent_of_their_mean_size": 29.8}, "LDA against r²SCAN+rVV10": {"on_each_member's_sign": {"agree": 7, "disagree": 0}, "on_each_pair's_order": {"agree": 15, "disagree": 1, "too_close_to_tell": 5}, "mean_difference": -0.181, "mean_absolute_difference_as_percent_of_the_mean_size": 25.5, "mean_absolute_difference_in_changes_between_members_as_percent_of_their_mean_size": 54.1}, "one-shot HSE06 against r²SCAN+rVV10": {"on_each_member's_sign": {"agree": 7, "disagree": 0}, "on_each_pair's_order": {"agree": 15, "disagree": 2, "too_close_to_tell": 4}, "mean_difference": -0.184, "mean_absolute_difference_as_percent_of_the_mean_size": 26.0, "mean_absolute_difference_in_changes_between_members_as_percent_of_their_mean_size": 44.4}, "HSE06 against r²SCAN+rVV10": {"on_each_member's_sign": {"agree": 7, "disagree": 0}, "on_each_pair's_order": {"agree": 15, "disagree": 2, "too_close_to_tell": 4}, "mean_difference": -0.187, "mean_absolute_difference_as_percent_of_the_mean_size": 26.4, "mean_absolute_difference_in_changes_between_members_as_percent_of_their_mean_size": 44.7}}}, {"quantity": "the film's energy over the compound's usual crystal, against free HCl at 0 K, in meV per cation", "methods_and_checks": ["Single points, in VASP unless another code is named, on r²SCAN+rVV10 structures that the learned potential PET-MAD searched, at 0 K with static nuclei. One-shot HSE06 is HSE06's energy and levels on r²SCAN+rVV10's orbitals, without self-consistency. It hasn't been checked against measurements. A search with twice the effort, from another seed, found a lower form, by over 0.02 J/m², in 3 of 34 films with an ending or moved ions that keep their phase. The largest gain was 0.09 J/m², or 8% of their mean surface energy. The records give the forms so found, but a film with no such start may have missed as much."], "members": [{"member": "antipolar orthorhombic (Pbca), (100)", "note": "The bare film that its change counts from is only metastable, 0.33 J/m² over one that has left the phase, in r²SCAN+rVV10.", "r²SCAN+rVV10": 247.0, "r²SCAN": 232.6, "PBEsol": 206.4, "LDA": 186.6, "one-shot HSE06": 235.9, "HSE06": 235.1}, {"member": "monoclinic (P2₁/c), (001)", "r²SCAN+rVV10": 152.4, "r²SCAN": 121.5, "PBEsol": 119.2, "LDA": 124.8, "one-shot HSE06": 111.0, "HSE06": 111.2}, {"member": "monoclinic (P2₁/c), (010)", "note": "It lies on another cut of the crystal than the one that breaks the fewest bonds, on which it ended higher or left its phase. Its cut leaves part of a rumpled layer on each face, so each of its layers here joins parts of two. Like films may lie on either cut, and a difference between them can be mainly due to that. The bare film that its change counts from lies on another cut of the crystal, so that change includes rearranging the film from one cut to the other.", "r²SCAN+rVV10": 157.8, "r²SCAN": 114.1, "PBEsol": 101.4, "LDA": 122.7, "one-shot HSE06": 86.0, "HSE06": 85.6}, {"member": "monoclinic (P2₁/c), (100)", "r²SCAN+rVV10": 216.7, "r²SCAN": 183.6, "PBEsol": 162.1, "LDA": 164.7, "one-shot HSE06": 173.4, "HSE06": 172.5}, {"member": "polar orthorhombic (Pca2₁), (001)", "note": "It has left its phase, as it was cut, and its middle fits the monoclinic (P2₁/c) crystal.", "r²SCAN+rVV10": 156.8, "r²SCAN": 129.2, "PBEsol": 116.6, "LDA": 114.0, "one-shot HSE06": 121.8, "HSE06": 121.7}, {"member": "polar orthorhombic (Pca2₁), (010)", "note": "The bare film that its change counts from is only metastable, 0.37 J/m² over one that has left the phase, in r²SCAN+rVV10.", "r²SCAN+rVV10": 252.7, "r²SCAN": 237.0, "PBEsol": 211.7, "LDA": 193.6, "one-shot HSE06": 240.3, "HSE06": 239.4}, {"member": "polar orthorhombic (Pca2₁), (100)", "note": "The bare film that its change counts from is only metastable, 0.03 J/m² over one that has left the phase, in r²SCAN+rVV10.", "r²SCAN+rVV10": 219.6, "r²SCAN": 203.4, "PBEsol": 178.8, "LDA": 158.7, "one-shot HSE06": 204.9, "HSE06": 204.4}, {"member": "tetragonal (P4₂/nmc), (001)", "note": "It has left its phase, as it was cut, and its middle fits the monoclinic (P2₁/c) crystal. The bare film that its change counts from is only metastable, 0.03 J/m² over one that has left the phase, in r²SCAN+rVV10.", "r²SCAN+rVV10": 201.9, "r²SCAN": 176.8, "PBEsol": 143.1, "LDA": 118.8, "one-shot HSE06": 159.8, "HSE06": 159.2}, {"member": "tetragonal (P4₂/nmc), (110)", "note": "A film that we count as having left this phase is 0.37 J/m² lower in r²SCAN+rVV10. Any faces with which it leaves its phase are passed over, so its faces needn't be those that it has at other thicknesses. It was cut through a plane of cations, which left at least one face grooved or stepped, with its outer plane only partly filled. Its layers here are equal groups of cations in order of their heights as cut, and one may span two planes. It lies on another cut of the crystal than the one that breaks the fewest bonds, on which it ended higher or left its phase. Like films may lie on either cut, and a difference between them can be mainly due to that. The bare film that its change counts from lies on another cut of the crystal, so that change includes rearranging the film from one cut to the other. The bare film that its change counts from is only metastable, 0.54 J/m² over one that has left the phase, in r²SCAN+rVV10.", "r²SCAN+rVV10": 286.0, "r²SCAN": 257.3, "PBEsol": 239.8, "LDA": 240.1, "one-shot HSE06": 246.3, "HSE06": 244.1}], "agreement": {"margin": 3.0, "all methods": {"on_each_member's_sign": {"agree": 9, "disagree": 0}, "on_each_pair's_order": {"agree": 30, "disagree": 6}}, "r²SCAN against r²SCAN+rVV10": {"on_each_member's_sign": {"agree": 9, "disagree": 0}, "on_each_pair's_order": {"agree": 33, "disagree": 1, "too_close_to_tell": 2}, "mean_difference": -26.2, "mean_absolute_difference_as_percent_of_the_mean_size": 12.4, "mean_absolute_difference_in_changes_between_members_as_percent_of_their_mean_size": 19.9}, "PBEsol against r²SCAN+rVV10": {"on_each_member's_sign": {"agree": 9, "disagree": 0}, "on_each_pair's_order": {"agree": 32, "disagree": 1, "too_close_to_tell": 3}, "mean_difference": -45.8, "mean_absolute_difference_as_percent_of_the_mean_size": 21.8, "mean_absolute_difference_in_changes_between_members_as_percent_of_their_mean_size": 18.1}, "LDA against r²SCAN+rVV10": {"on_each_member's_sign": {"agree": 9, "disagree": 0}, "on_each_pair's_order": {"agree": 30, "disagree": 3, "too_close_to_tell": 3}, "mean_difference": -51.9, "mean_absolute_difference_as_percent_of_the_mean_size": 24.7, "mean_absolute_difference_in_changes_between_members_as_percent_of_their_mean_size": 34.2}, "one-shot HSE06 against r²SCAN+rVV10": {"on_each_member's_sign": {"agree": 9, "disagree": 0}, "on_each_pair's_order": {"agree": 33, "disagree": 1, "too_close_to_tell": 2}, "mean_difference": -34.6, "mean_absolute_difference_as_percent_of_the_mean_size": 16.5, "mean_absolute_difference_in_changes_between_members_as_percent_of_their_mean_size": 39.0}, "HSE06 against r²SCAN+rVV10": {"on_each_member's_sign": {"agree": 9, "disagree": 0}, "on_each_pair's_order": {"agree": 33, "disagree": 1, "too_close_to_tell": 2}, "mean_difference": -35.3, "mean_absolute_difference_as_percent_of_the_mean_size": 16.8, "mean_absolute_difference_in_changes_between_members_as_percent_of_their_mean_size": 38.9}}}, {"quantity": "the film's gap, in eV", "methods_and_checks": ["Single points, in VASP unless another code is named, on r²SCAN+rVV10 structures that the learned potential PET-MAD searched, at 0 K with static nuclei. One-shot HSE06 is HSE06's energy and levels on r²SCAN+rVV10's orbitals, without self-consistency. The crystals' ionisation energies in HSE06, one-shot or self-consistent, against 9 from photoemission on oxides and GaN: 7% off on average (our mark is 10%), and 3 are too large in size; the changes between them are 71% off (mark 50%), and 24 of 27 go the right way. This missed our marks. A search with twice the effort, from another seed, found a lower form, by over 0.02 J/m², in 3 of 34 films with an ending or moved ions that keep their phase. The largest gain was 0.09 J/m², or 8% of their mean surface energy. The records give the forms so found, but a film with no such start may have missed as much. With hydrogen on the faces, the levels depend on which of several nearly tied arrangements is lowest. In 33 of our first 94 watered films with several forms, those within 0.1 eV of each other differed by over 0.5 eV in the vacuum's step, and by up to 1.9 eV, or 30% of an ionisation energy. One-shot gaps are wider than self-consistent ones by 10% in TiO2, 32% in CeO2, and within 5% of them in our other compounds that had both."], "members": [{"member": "antipolar orthorhombic (Pbca), (100)", "note": "The bare film that its change counts from is only metastable, 0.33 J/m² over one that has left the phase, in r²SCAN+rVV10.", "r²SCAN+rVV10": 3.78, "one-shot HSE06": 4.93, "HSE06": 4.8}, {"member": "monoclinic (P2₁/c), (001)", "r²SCAN+rVV10": 3.9, "one-shot HSE06": 5.07, "HSE06": 4.95}, {"member": "monoclinic (P2₁/c), (010)", "note": "It lies on another cut of the crystal than the one that breaks the fewest bonds, on which it ended higher or left its phase. Its cut leaves part of a rumpled layer on each face, so each of its layers here joins parts of two. Like films may lie on either cut, and a difference between them can be mainly due to that. The bare film that its change counts from lies on another cut of the crystal, so that change includes rearranging the film from one cut to the other.", "r²SCAN+rVV10": 4.38, "one-shot HSE06": 5.56, "HSE06": 5.47}, {"member": "monoclinic (P2₁/c), (100)", "r²SCAN+rVV10": 3.86, "one-shot HSE06": 5.01, "HSE06": 4.86}, {"member": "polar orthorhombic (Pca2₁), (001)", "note": "It has left its phase, as it was cut, and its middle fits the monoclinic (P2₁/c) crystal.", "r²SCAN+rVV10": 3.8, "one-shot HSE06": 4.94, "HSE06": 4.81}, {"member": "polar orthorhombic (Pca2₁), (010)", "note": "The bare film that its change counts from is only metastable, 0.37 J/m² over one that has left the phase, in r²SCAN+rVV10.", "r²SCAN+rVV10": 3.87, "one-shot HSE06": 5.02, "HSE06": 4.9}, {"member": "polar orthorhombic (Pca2₁), (100)", "note": "The bare film that its change counts from is only metastable, 0.03 J/m² over one that has left the phase, in r²SCAN+rVV10.", "r²SCAN+rVV10": 3.88, "one-shot HSE06": 5.02, "HSE06": 4.89}, {"member": "tetragonal (P4₂/nmc), (001)", "note": "It has left its phase, as it was cut, and its middle fits the monoclinic (P2₁/c) crystal. The bare film that its change counts from is only metastable, 0.03 J/m² over one that has left the phase, in r²SCAN+rVV10.", "r²SCAN+rVV10": 3.81, "one-shot HSE06": 4.95, "HSE06": 4.83}, {"member": "tetragonal (P4₂/nmc), (110)", "note": "A film that we count as having left this phase is 0.37 J/m² lower in r²SCAN+rVV10. Any faces with which it leaves its phase are passed over, so its faces needn't be those that it has at other thicknesses. It was cut through a plane of cations, which left at least one face grooved or stepped, with its outer plane only partly filled. Its layers here are equal groups of cations in order of their heights as cut, and one may span two planes. It lies on another cut of the crystal than the one that breaks the fewest bonds, on which it ended higher or left its phase. Like films may lie on either cut, and a difference between them can be mainly due to that. The bare film that its change counts from lies on another cut of the crystal, so that change includes rearranging the film from one cut to the other. The bare film that its change counts from is only metastable, 0.54 J/m² over one that has left the phase, in r²SCAN+rVV10.", "r²SCAN+rVV10": 4.56, "one-shot HSE06": 5.78, "HSE06": 5.68}], "agreement": {"margin": 0.05, "all methods": {"on_each_member's_sign": {"agree": 9, "disagree": 0}, "on_each_pair's_order": {"agree": 25, "disagree": 0, "too_close_to_tell": 11}}, "one-shot HSE06 against r²SCAN+rVV10": {"on_each_member's_sign": {"agree": 9, "disagree": 0}, "on_each_pair's_order": {"agree": 26, "disagree": 0, "too_close_to_tell": 10}, "mean_difference": 1.16, "mean_absolute_difference_as_percent_of_the_mean_size": 29.1, "mean_absolute_difference_in_changes_between_members_as_percent_of_their_mean_size": 9.9}, "HSE06 against r²SCAN+rVV10": {"on_each_member's_sign": {"agree": 9, "disagree": 0}, "on_each_pair's_order": {"agree": 25, "disagree": 0, "too_close_to_tell": 11}, "mean_difference": 1.04, "mean_absolute_difference_as_percent_of_the_mean_size": 26.1, "mean_absolute_difference_in_changes_between_members_as_percent_of_their_mean_size": 16.0}}}, {"quantity": "the crystal's ionisation energy through the film's faces, as their mean, in eV", "methods_and_checks": ["Single points, in VASP unless another code is named, on r²SCAN+rVV10 structures that the learned potential PET-MAD searched, at 0 K with static nuclei. One-shot HSE06 is HSE06's energy and levels on r²SCAN+rVV10's orbitals, without self-consistency. The crystals' ionisation energies in HSE06, one-shot or self-consistent, against 9 from photoemission on oxides and GaN: 7% off on average (our mark is 10%), and 3 are too large in size; the changes between them are 71% off (mark 50%), and 24 of 27 go the right way. This missed our marks. A search with twice the effort, from another seed, found a lower form, by over 0.02 J/m², in 3 of 34 films with an ending or moved ions that keep their phase. The largest gain was 0.09 J/m², or 8% of their mean surface energy. The records give the forms so found, but a film with no such start may have missed as much. With hydrogen on the faces, the levels depend on which of several nearly tied arrangements is lowest. In 33 of our first 94 watered films with several forms, those within 0.1 eV of each other differed by over 0.5 eV in the vacuum's step, and by up to 1.9 eV, or 30% of an ionisation energy. One-shot gaps are wider than self-consistent ones by 10% in TiO2, 32% in CeO2, and within 5% of them in our other compounds that had both."], "members": [{"member": "antipolar orthorhombic (Pbca), (100)", "note": "The bare film that its change counts from is only metastable, 0.33 J/m² over one that has left the phase, in r²SCAN+rVV10.", "r²SCAN+rVV10": 8.4, "one-shot HSE06": 9.15, "HSE06": 9.17}, {"member": "monoclinic (P2₁/c), (001)", "r²SCAN+rVV10": 7.64, "one-shot HSE06": 8.37, "HSE06": 8.36}, {"member": "monoclinic (P2₁/c), (010)", "note": "It lies on another cut of the crystal than the one that breaks the fewest bonds, on which it ended higher or left its phase. Its cut leaves part of a rumpled layer on each face, so each of its layers here joins parts of two. Like films may lie on either cut, and a difference between them can be mainly due to that. The bare film that its change counts from lies on another cut of the crystal, so that change includes rearranging the film from one cut to the other.", "r²SCAN+rVV10": 8.4, "one-shot HSE06": 9.13, "HSE06": 9.13}, {"member": "monoclinic (P2₁/c), (100)", "r²SCAN+rVV10": 8.69, "one-shot HSE06": 9.42, "HSE06": 9.47}, {"member": "polar orthorhombic (Pca2₁), (001)", "note": "It has left its phase, as it was cut, and its middle fits the monoclinic (P2₁/c) crystal."}, {"member": "polar orthorhombic (Pca2₁), (010)", "note": "The bare film that its change counts from is only metastable, 0.37 J/m² over one that has left the phase, in r²SCAN+rVV10.", "r²SCAN+rVV10": 8.28, "one-shot HSE06": 9.03, "HSE06": 9.05}, {"member": "polar orthorhombic (Pca2₁), (100)", "note": "The bare film that its change counts from is only metastable, 0.03 J/m² over one that has left the phase, in r²SCAN+rVV10.", "r²SCAN+rVV10": 8.44, "one-shot HSE06": 9.18, "HSE06": 9.19}, {"member": "tetragonal (P4₂/nmc), (001)", "note": "It has left its phase, as it was cut, and its middle fits the monoclinic (P2₁/c) crystal. The bare film that its change counts from is only metastable, 0.03 J/m² over one that has left the phase, in r²SCAN+rVV10."}, {"member": "tetragonal (P4₂/nmc), (110)", "note": "A film that we count as having left this phase is 0.37 J/m² lower in r²SCAN+rVV10. Any faces with which it leaves its phase are passed over, so its faces needn't be those that it has at other thicknesses. It was cut through a plane of cations, which left at least one face grooved or stepped, with its outer plane only partly filled. Its layers here are equal groups of cations in order of their heights as cut, and one may span two planes. It lies on another cut of the crystal than the one that breaks the fewest bonds, on which it ended higher or left its phase. Like films may lie on either cut, and a difference between them can be mainly due to that. The bare film that its change counts from lies on another cut of the crystal, so that change includes rearranging the film from one cut to the other. The bare film that its change counts from is only metastable, 0.54 J/m² over one that has left the phase, in r²SCAN+rVV10.", "r²SCAN+rVV10": 8.38, "one-shot HSE06": 9.1, "HSE06": 9.08}], "agreement": {"margin": 0.05, "all methods": {"on_each_member's_sign": {"agree": 7, "disagree": 0}, "on_each_pair's_order": {"agree": 15, "disagree": 0, "too_close_to_tell": 6}}, "one-shot HSE06 against r²SCAN+rVV10": {"on_each_member's_sign": {"agree": 7, "disagree": 0}, "on_each_pair's_order": {"agree": 16, "disagree": 0, "too_close_to_tell": 5}, "mean_difference": 0.736, "mean_absolute_difference_as_percent_of_the_mean_size": 8.8, "mean_absolute_difference_in_changes_between_members_as_percent_of_their_mean_size": 4.0}, "HSE06 against r²SCAN+rVV10": {"on_each_member's_sign": {"agree": 7, "disagree": 0}, "on_each_pair's_order": {"agree": 15, "disagree": 0, "too_close_to_tell": 6}, "mean_difference": 0.746, "mean_absolute_difference_as_percent_of_the_mean_size": 9.0, "mean_absolute_difference_in_changes_between_members_as_percent_of_their_mean_size": 10.9}}}, {"quantity": "the energy of the change from the bare film, against free HCl at 0 K, in eV for each (HCl taken up)", "methods_and_checks": ["Single points, in VASP unless another code is named, on r²SCAN+rVV10 structures that the learned potential PET-MAD searched, at 0 K with static nuclei. One-shot HSE06 is HSE06's energy and levels on r²SCAN+rVV10's orbitals, without self-consistency. It hasn't been checked against measurements. A search with twice the effort, from another seed, found a lower form, by over 0.02 J/m², in 3 of 34 films with an ending or moved ions that keep their phase. The largest gain was 0.09 J/m², or 8% of their mean surface energy. The records give the forms so found, but a film with no such start may have missed as much."], "members": [{"member": "antipolar orthorhombic (Pbca), (100)", "note": "The bare film that its change counts from is only metastable, 0.33 J/m² over one that has left the phase, in r²SCAN+rVV10.", "r²SCAN+rVV10": -2.182, "r²SCAN": -1.98, "PBEsol": -1.89, "LDA": -2.295, "one-shot HSE06": -1.843, "HSE06": -1.846}, {"member": "monoclinic (P2₁/c), (001)", "r²SCAN+rVV10": -2.144, "r²SCAN": -1.918, "PBEsol": -1.877, "LDA": -2.333, "one-shot HSE06": -1.807, "HSE06": -1.806}, {"member": "monoclinic (P2₁/c), (010)", "note": "It lies on another cut of the crystal than the one that breaks the fewest bonds, on which it ended higher or left its phase. Its cut leaves part of a rumpled layer on each face, so each of its layers here joins parts of two. Like films may lie on either cut, and a difference between them can be mainly due to that. The bare film that its change counts from lies on another cut of the crystal, so that change includes rearranging the film from one cut to the other.", "r²SCAN+rVV10": -1.733, "r²SCAN": -1.637, "PBEsol": -1.618, "LDA": -1.907, "one-shot HSE06": -1.65, "HSE06": -1.654}, {"member": "monoclinic (P2₁/c), (100)", "r²SCAN+rVV10": -2.072, "r²SCAN": -1.891, "PBEsol": -1.788, "LDA": -2.154, "one-shot HSE06": -1.771, "HSE06": -1.773}, {"member": "polar orthorhombic (Pca2₁), (010)", "note": "The bare film that its change counts from is only metastable, 0.37 J/m² over one that has left the phase, in r²SCAN+rVV10.", "r²SCAN+rVV10": -2.195, "r²SCAN": -1.995, "PBEsol": -1.904, "LDA": -2.308, "one-shot HSE06": -1.858, "HSE06": -1.861}, {"member": "polar orthorhombic (Pca2₁), (100)", "note": "The bare film that its change counts from is only metastable, 0.03 J/m² over one that has left the phase, in r²SCAN+rVV10.", "r²SCAN+rVV10": -1.728, "r²SCAN": -1.497, "PBEsol": -1.581, "LDA": -2.079, "one-shot HSE06": -1.35, "HSE06": -1.356}, {"member": "tetragonal (P4₂/nmc), (001)", "note": "It has left its phase, as it was cut, and its middle fits the monoclinic (P2₁/c) crystal. The bare film that its change counts from is only metastable, 0.03 J/m² over one that has left the phase, in r²SCAN+rVV10.", "r²SCAN+rVV10": -1.814, "r²SCAN": -1.651, "PBEsol": -1.797, "LDA": -2.3, "one-shot HSE06": -1.668, "HSE06": -1.67}, {"member": "tetragonal (P4₂/nmc), (110)", "note": "A film that we count as having left this phase is 0.37 J/m² lower in r²SCAN+rVV10. Any faces with which it leaves its phase are passed over, so its faces needn't be those that it has at other thicknesses. It was cut through a plane of cations, which left at least one face grooved or stepped, with its outer plane only partly filled. Its layers here are equal groups of cations in order of their heights as cut, and one may span two planes. It lies on another cut of the crystal than the one that breaks the fewest bonds, on which it ended higher or left its phase. Like films may lie on either cut, and a difference between them can be mainly due to that. The bare film that its change counts from lies on another cut of the crystal, so that change includes rearranging the film from one cut to the other. The bare film that its change counts from is only metastable, 0.54 J/m² over one that has left the phase, in r²SCAN+rVV10.", "r²SCAN+rVV10": -2.178, "r²SCAN": -2.029, "PBEsol": -2.046, "LDA": -2.441, "one-shot HSE06": -2.049, "HSE06": -2.054}], "agreement": {"margin": 0.03, "all methods": {"on_each_member's_sign": {"agree": 8, "disagree": 0}, "on_each_pair's_order": {"agree": 17, "disagree": 3, "too_close_to_tell": 8}}, "r²SCAN against r²SCAN+rVV10": {"on_each_member's_sign": {"agree": 8, "disagree": 0}, "on_each_pair's_order": {"agree": 22, "disagree": 0, "too_close_to_tell": 6}, "mean_difference": 0.181, "mean_absolute_difference_as_percent_of_the_mean_size": 9.0, "mean_absolute_difference_in_changes_between_members_as_percent_of_their_mean_size": 22.0}, "PBEsol against r²SCAN+rVV10": {"on_each_member's_sign": {"agree": 8, "disagree": 0}, "on_each_pair's_order": {"agree": 21, "disagree": 0, "too_close_to_tell": 7}, "mean_difference": 0.193, "mean_absolute_difference_as_percent_of_the_mean_size": 9.6, "mean_absolute_difference_in_changes_between_members_as_percent_of_their_mean_size": 50.6}, "LDA against r²SCAN+rVV10": {"on_each_member's_sign": {"agree": 8, "disagree": 0}, "on_each_pair's_order": {"agree": 19, "disagree": 2, "too_close_to_tell": 7}, "mean_difference": -0.221, "mean_absolute_difference_as_percent_of_the_mean_size": 11.0, "mean_absolute_difference_in_changes_between_members_as_percent_of_their_mean_size": 67.1}, "one-shot HSE06 against r²SCAN+rVV10": {"on_each_member's_sign": {"agree": 8, "disagree": 0}, "on_each_pair's_order": {"agree": 23, "disagree": 0, "too_close_to_tell": 5}, "mean_difference": 0.256, "mean_absolute_difference_as_percent_of_the_mean_size": 12.8, "mean_absolute_difference_in_changes_between_members_as_percent_of_their_mean_size": 55.8}, "HSE06 against r²SCAN+rVV10": {"on_each_member's_sign": {"agree": 8, "disagree": 0}, "on_each_pair's_order": {"agree": 23, "disagree": 0, "too_close_to_tell": 5}, "mean_difference": 0.253, "mean_absolute_difference_as_percent_of_the_mean_size": 12.6, "mean_absolute_difference_in_changes_between_members_as_percent_of_their_mean_size": 55.9}}}, {"quantity": "the mean surface stress, in N/m", "methods_and_checks": ["Single points, in VASP unless another code is named, on r²SCAN+rVV10 structures that the learned potential PET-MAD searched, at 0 K with static nuclei. One-shot HSE06 is HSE06's energy and levels on r²SCAN+rVV10's orbitals, without self-consistency. It hasn't been checked against measurements. A search with twice the effort, from another seed, found a lower form, by over 0.02 J/m², in 3 of 34 films with an ending or moved ions that keep their phase. The largest gain was 0.09 J/m², or 8% of their mean surface energy. The records give the forms so found, but a film with no such start may have missed as much."], "members": [{"member": "antipolar orthorhombic (Pbca), (100)", "note": "The bare film that its change counts from is only metastable, 0.33 J/m² over one that has left the phase, in r²SCAN+rVV10.", "r²SCAN+rVV10": -1.27}, {"member": "monoclinic (P2₁/c), (001)", "r²SCAN+rVV10": -0.46}, {"member": "monoclinic (P2₁/c), (010)", "note": "It lies on another cut of the crystal than the one that breaks the fewest bonds, on which it ended higher or left its phase. Its cut leaves part of a rumpled layer on each face, so each of its layers here joins parts of two. Like films may lie on either cut, and a difference between them can be mainly due to that. The bare film that its change counts from lies on another cut of the crystal, so that change includes rearranging the film from one cut to the other.", "r²SCAN+rVV10": -1.05}, {"member": "monoclinic (P2₁/c), (100)", "r²SCAN+rVV10": -0.57}, {"member": "polar orthorhombic (Pca2₁), (001)", "note": "It has left its phase, as it was cut, and its middle fits the monoclinic (P2₁/c) crystal."}, {"member": "polar orthorhombic (Pca2₁), (010)", "note": "The bare film that its change counts from is only metastable, 0.37 J/m² over one that has left the phase, in r²SCAN+rVV10.", "r²SCAN+rVV10": -1.0}, {"member": "polar orthorhombic (Pca2₁), (100)", "note": "The bare film that its change counts from is only metastable, 0.03 J/m² over one that has left the phase, in r²SCAN+rVV10.", "r²SCAN+rVV10": -2.04}, {"member": "tetragonal (P4₂/nmc), (001)", "note": "It has left its phase, as it was cut, and its middle fits the monoclinic (P2₁/c) crystal. The bare film that its change counts from is only metastable, 0.03 J/m² over one that has left the phase, in r²SCAN+rVV10."}, {"member": "tetragonal (P4₂/nmc), (110)", "note": "A film that we count as having left this phase is 0.37 J/m² lower in r²SCAN+rVV10. Any faces with which it leaves its phase are passed over, so its faces needn't be those that it has at other thicknesses. It was cut through a plane of cations, which left at least one face grooved or stepped, with its outer plane only partly filled. Its layers here are equal groups of cations in order of their heights as cut, and one may span two planes. It lies on another cut of the crystal than the one that breaks the fewest bonds, on which it ended higher or left its phase. Like films may lie on either cut, and a difference between them can be mainly due to that. The bare film that its change counts from lies on another cut of the crystal, so that change includes rearranging the film from one cut to the other. The bare film that its change counts from is only metastable, 0.54 J/m² over one that has left the phase, in r²SCAN+rVV10.", "r²SCAN+rVV10": -1.08}]}, {"quantity": "the polar shift in the film's middle, as a percentage of the crystal's", "methods_and_checks": ["Single points, in VASP unless another code is named, on r²SCAN+rVV10 structures that the learned potential PET-MAD searched, at 0 K with static nuclei. One-shot HSE06 is HSE06's energy and levels on r²SCAN+rVV10's orbitals, without self-consistency. It hasn't been checked against measurements. A search with twice the effort, from another seed, found a lower form, by over 0.02 J/m², in 3 of 34 films with an ending or moved ions that keep their phase. The largest gain was 0.09 J/m², or 8% of their mean surface energy. The records give the forms so found, but a film with no such start may have missed as much. With hydrogen on the faces, the levels depend on which of several nearly tied arrangements is lowest. In 33 of our first 94 watered films with several forms, those within 0.1 eV of each other differed by over 0.5 eV in the vacuum's step, and by up to 1.9 eV, or 30% of an ionisation energy."], "members": [{"member": "polar orthorhombic (Pca2₁), (001)", "note": "It has left its phase, as it was cut, and its middle fits the monoclinic (P2₁/c) crystal."}, {"member": "polar orthorhombic (Pca2₁), (010)", "note": "The bare film that its change counts from is only metastable, 0.37 J/m² over one that has left the phase, in r²SCAN+rVV10.", "r²SCAN+rVV10": 104.0}, {"member": "polar orthorhombic (Pca2₁), (100)", "note": "The bare film that its change counts from is only metastable, 0.03 J/m² over one that has left the phase, in r²SCAN+rVV10.", "r²SCAN+rVV10": 94.0}]}]}